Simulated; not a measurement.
{"material": "amorphous SiO₂/largely crystalline HfO₂ with an oxide layer of 50% Al and 50% Eu", "family": "dipole layers between amorphous silica and largely crystalline hafnia", "design": {"dopant": "Eu", "codopant": "Al", "share": 50}, "added_cations_1e14_per_cm2": {"Al": 3.63, "Eu": 3.63}, "method": "Learned potentials made this structure. NEP89 quenched the two films, and PET-MAD relaxed them, and then, with every mass set to 25 u, melted the middle of the stack at 5000 K, held it at 3200 K for 4.5 ps, cooled it to 1400 K in 9 ps and then to 100 K, and relaxed it. r²SCAN in VASP at 420 eV (PAW, Γ point, dipole correction) then relaxed it for up to 12 steps, towards 0.12 eV/Å. Atoms tagged 0 stayed where the potentials put them, and those tagged 2 moved as one body. A threshold shift is the vacuum step of a blank, which is the same stack with a layer of HfO₂, less this stack's. The learned potential is poor for open 4f shells, so it melted Y in place of Eu, and only the DFT relaxation tells the two apart. There Eu is trivalent, with its 4f electrons held in the core, so their levels are left out of the gap. Our DFT code has no PAW file of Eu, Gd or Yb with 4f in the core, so VASP calculated these cells. The undoped ones are our DFT code's.", "check_against_measurements": "This method missed its check: for six elements, differences between mean shifts were 0.32 V off, where 0.25 was allowed and predicting no change gives 0.44. That supports a large change's direction, and not its size. The other quantities are unchecked. Measured with Al alone, in other stacks: +40 mV for each 10¹⁴/cm² (Suarez-Segovia et al., IEEE Electron Device Letters), and +0.12 V for 0.56 nm of its oxide (Zheng et al., IEEE Transactions on Electron Devices, 2022). No measured shift was compared for Eu.", "limits": "There is no silicon channel, gate metal or fixed charge, and the layer was put at the interface by hand. The potentials have no explicit long-range electrostatics. PET-MAD's energies favour large dipoles more than r²SCAN's do, so it probably exaggerates differences between layers. The slab's free faces can set its gap. The melt's height is fixed by an assumed volume for each oxide, which the added thickness mostly repeats.", "note": "This is one small glass. Its step scatters from glass to glass by 0.6 to 1.2 V, depending on the layer, so only the mean of many is a prediction. A state's shares are of its weight inside VASP's PAW spheres, and another division would give other shares.", "zero_of_the_shifts": "The blank only adds HfO₂ to HfO₂, which should shift nothing, yet its vacuum step lies 0.26 ± 0.05 V from that of the stack with no layer, for an unknown cause. So the zero of these shifts is unsure by about that much, and those from the blank were mostly more negative than the measured ones. This layer's mean shift is negative from the blank and positive from the stack with no layer, so the calculation doesn't show which way it moves a threshold.", "threshold_shift_of_all_cells_V": {"mean": -0.202, "standard_error": 0.072, "cells": 128, "mean_from_the_stack_with_no_layer": 0.062}, "r2SCAN": {"vacuum_step_hafnia_less_silica_eV": -1.796, "slab_gap_eV": 4.206, "highest_filled_state_shares": {"O": 0.92, "Si": 0.0, "Hf": 0.06, "Eu": 0.01, "Al": 0.01}, "lowest_empty_state_shares": {"O": 0.14, "Si": 0.0, "Hf": 0.8, "Eu": 0.07, "Al": 0.0}, "threshold_shift_V": 1.048, "largest_force_left_eV_per_angstrom": 0.115, "dopants": {"Al": {"effective_coordination_number": 4.35, "oxygen_bond_angstrom": 1.804, "share_of_its_oxygens_on_Si": 0.29, "share_of_its_oxygens_on_Hf": 0.76}, "Eu": {"effective_coordination_number": 5.31, "oxygen_bond_angstrom": 2.321, "share_of_its_oxygens_on_Si": 0.14, "share_of_its_oxygens_on_Hf": 0.86}}, "Si_O_Si_bridges": 43, "oxygens_on_one_Si": 10, "O_O_bonds": 0}, "structure_from_the_learned_potentials": {"cell_angstrom": [10.5, 10.5, 29.0], "elements": "O Si Si O Si Si O O O O O O O O Si Si O Si O O Si O Si O O O O O O O O O Si Si Si Si O Si O O O O O O O O O Si Si Si O O Si O Si Si Si O O Si O Si O O O O O O O O Si O O O O Hf O Hf Hf O O Hf O O Hf O O O O O O O O O Hf O O O O Hf Hf O Hf Hf Hf O O Hf O Hf O O Hf Hf Hf O Hf O Hf Hf O Hf O O O O O O O O O O O O Hf O O Hf O O Hf Hf O O O O O Eu O O Al Eu O O Al O Al O Eu Al O O Eu O", "tags": "00111101010010011110101010000111100000111001111110000100010111100000100121211221211121122222111212121221122221222221121211111112212111122221121211111111111111111111", "positions_angstrom": [[3.792, 8.636, 7.757], [7.759, 6.128, 6.024], [9.681, 1.128, 9.642], [6.495, 9.479, 12.038], [0.29, 8.664, 9.125], [2.291, 9.611, 11.248], [2.529, 9.743, 5.828], [4.126, 5.379, 9.993], [0.84, 8.974, 7.631], [9.831, 7.333, 9.144], [9.82, 1.981, 8.16], [0.315, 0.647, 6.14], [1.593, 8.606, 10.164], [5.934, 2.507, 5.734], [5.158, 8.145, 8.498], [7.024, 0.486, 11.517], [8.163, 3.449, 11.825], [3.127, 1.432, 9.087], [3.829, 3.214, 14.631], [5.305, 6.587, 8.116], [0.911, 8.842, 13.872], [7.894, 6.068, 7.635], [4.901, 5.605, 11.426], [7.062, 10.428, 5.688], [6.641, 3.168, 9.629], [6.581, 5.103, 5.576], [7.075, 1.338, 7.886], [5.059, 8.904, 5.451], [7.426, 7.683, 5.615], [5.216, 8.543, 9.996], [3.73, 9.283, 11.918], [5.835, 0.888, 10.492], [7.48, 4.179, 10.589], [0.003, 4.905, 6.163], [1.467, 10.311, 6.913], [2.9, 5.617, 5.957], [6.392, 8.9, 7.756], [5.436, 4.038, 6.041], [4.138, 4.706, 12.502], [5.022, 7.096, 12.087], [8.29, 0.851, 10.527], [0.161, 3.307, 6.01], [8.515, 2.015, 5.837], [6.443, 5.268, 11.142], [0.84, 9.962, 15.112], [0.136, 1.93, 10.635], [2.743, 2.863, 9.677], [7.807, 2.801, 13.271], [6.086, 1.728, 9.118], [7.073, 1.446, 6.267], [10.377, 5.223, 7.762], [4.625, 1.343, 8.465], [3.629, 8.592, 6.121], [8.684, 4.948, 9.824], [6.535, 8.962, 6.117], [9.963, 1.967, 6.54], [4.356, 5.309, 8.381], [2.139, 2.969, 12.563], [9.2, 5.596, 5.442], [3.012, 3.997, 13.432], [2.585, 0.603, 10.541], [5.171, 8.62, 11.588], [10.046, 10.054, 9.461], [1.372, 5.433, 5.489], [4.016, 4.548, 5.37], [2.956, 5.472, 7.583], [5.168, 4.098, 7.657], [2.117, 0.875, 7.986], [7.207, 2.257, 16.209], [3.246, 7.139, 5.549], [9.157, 5.873, 8.615], [7.079, 1.334, 12.893], [4.344, 7.437, 23.63], [4.244, 9.241, 19.958], [0.847, 10.252, 23.585], [5.952, 10.421, 19.594], [7.974, 6.464, 19.303], [0.846, 3.632, 22.095], [4.347, 8.883, 22.108], [0.69, 1.188, 19.651], [6.099, 5.047, 21.613], [0.861, 8.117, 18.176], [9.533, 3.912, 17.964], [5.875, 1.392, 18.142], [4.346, 3.631, 22.097], [7.839, 9.104, 20.01], [7.31, 7.242, 16.85], [6.098, 10.297, 21.623], [0.846, 4.997, 23.57], [7.844, 10.251, 23.584], [7.848, 4.998, 23.57], [2.597, 5.046, 21.614], [7.878, 3.879, 19.97], [0.237, 7.024, 16.484], [2.6, 0.204, 19.596], [7.844, 2.193, 23.626], [6.314, 9.19, 17.978], [7.844, 7.438, 23.629], [3.735, 0.681, 15.757], [6.095, 6.293, 23.2], [5.728, 3.91, 15.765], [4.344, 2.191, 23.628], [0.846, 8.885, 22.11], [0.776, 2.669, 18.146], [7.831, 2.581, 18.11], [2.597, 2.517, 21.813], [9.596, 7.77, 21.818], [7.846, 8.884, 22.109], [9.595, 10.297, 21.628], [6.263, 5.192, 19.474], [6.095, 7.77, 21.817], [2.596, 10.298, 21.626], [9.595, 6.292, 23.2], [9.594, 1.05, 23.209], [2.596, 6.293, 23.2], [0.828, 9.157, 19.961], [9.638, 5.167, 19.519], [0.846, 2.194, 23.625], [9.526, 0.023, 19.485], [6.096, 1.046, 23.207], [4.336, 3.082, 16.995], [5.276, 7.299, 16.958], [0.709, 6.502, 19.303], [1.928, 4.694, 17.362], [0.86, 3.938, 19.895], [9.579, 1.368, 17.708], [2.074, 9.78, 17.774], [9.595, 2.518, 21.814], [4.35, 10.249, 23.582], [4.351, 1.219, 20.024], [4.347, 4.997, 23.57], [4.504, 3.923, 19.775], [6.737, 3.739, 14.054], [2.697, 1.952, 18.403], [2.852, 9.414, 15.934], [9.597, 5.046, 21.613], [6.094, 2.518, 21.814], [7.845, 3.632, 22.096], [2.597, 7.772, 21.818], [1.271, 2.234, 16.19], [1.908, 6.064, 15.891], [2.596, 1.048, 23.208], [7.867, 1.136, 19.615], [0.846, 7.438, 23.629], [10.045, 8.043, 13.771], [4.779, 8.834, 15.783], [6.58, 4.268, 17.726], [9.812, 1.156, 15.456], [4.874, 6.467, 18.8], [1.298, 9.694, 12.524], [3.051, 2.3, 16.015], [6.15, 0.226, 16.16], [9.173, 2.488, 14.022], [9.425, 8.866, 17.99], [7.773, 8.099, 18.488], [2.177, 7.986, 14.531], [1.733, 2.361, 11.032], [4.923, 5.754, 15.825], [8.946, 8.128, 15.615], [4.418, 2.433, 18.681], [8.159, 10.091, 15.556], [2.078, 5.075, 14.203], [2.73, 5.386, 19.283], [2.806, 7.431, 17.172]]}, "structure_after_r2SCAN": {"cell_angstrom": [10.5, 10.5, 29.0], "elements": "O Si Si O Si Si O O O O O O O O Si Si O Si O O Si O Si O O O O O O O O O Si Si Si Si O Si O O O O O O O O O Si Si Si O O Si O Si Si Si O O Si O Si O O O O O O O O Si O O O O Hf O Hf Hf O O Hf O O Hf O O O O O O O O O Hf O O O O Hf Hf O Hf Hf Hf O O Hf O Hf O O Hf Hf Hf O Hf O Hf Hf O Hf O O O O O O O O O O O O Hf O O Hf O O Hf Hf O O O O O Eu O O Al Eu O O Al O Al O Eu Al O O Eu O", "tags": "00111101010010011110101010000111100000111001111110000100010111100000100121211221211121122222111212121221122221222221121211111112212111122221121211111111111111111111", "positions_angstrom": [[3.792, 8.636, 7.757], [7.759, 6.128, 6.024], [9.695, 1.114, 9.633], [6.525, 9.448, 12.015], [0.308, 8.646, 9.126], [2.334, 9.58, 11.22], [2.529, 9.743, 5.828], [4.149, 5.37, 9.997], [0.84, 8.974, 7.631], [9.83, 7.331, 9.144], [9.82, 1.981, 8.16], [0.315, 0.647, 6.14], [1.631, 8.572, 10.142], [5.934, 2.507, 5.734], [5.158, 8.145, 8.498], [7.048, 0.456, 11.498], [8.178, 3.406, 11.781], [3.13, 1.426, 9.075], [3.996, 3.058, 14.561], [5.305, 6.587, 8.116], [1.049, 8.621, 13.78], [7.894, 6.068, 7.635], [4.951, 5.574, 11.413], [7.062, 10.428, 5.688], [6.631, 3.17, 9.627], [6.581, 5.103, 5.576], [7.075, 1.338, 7.886], [5.059, 8.904, 5.451], [7.426, 7.683, 5.615], [5.237, 8.504, 10.001], [3.775, 9.274, 11.897], [5.846, 0.892, 10.502], [7.502, 4.168, 10.566], [0.003, 4.905, 6.163], [1.467, 10.311, 6.913], [2.9, 5.617, 5.957], [6.392, 8.9, 7.756], [5.436, 4.038, 6.041], [4.266, 4.588, 12.465], [5.04, 7.06, 12.102], [8.293, 0.819, 10.493], [0.161, 3.307, 6.01], [8.515, 2.015, 5.837], [6.502, 5.29, 11.122], [0.89, 9.653, 15.088], [0.145, 1.908, 10.637], [2.735, 2.852, 9.669], [7.928, 2.74, 13.232], [6.087, 1.728, 9.116], [7.073, 1.446, 6.267], [10.377, 5.223, 7.762], [4.625, 1.343, 8.465], [3.629, 8.592, 6.121], [8.71, 4.924, 9.809], [6.535, 8.962, 6.117], [9.963, 1.967, 6.54], [4.356, 5.309, 8.381], [2.292, 2.778, 12.543], [9.2, 5.596, 5.442], [3.16, 3.832, 13.373], [2.595, 0.574, 10.515], [5.199, 8.58, 11.586], [10.086, 10.045, 9.477], [1.372, 5.433, 5.489], [4.016, 4.548, 5.37], [2.956, 5.472, 7.583], [5.168, 4.098, 7.657], [2.117, 0.875, 7.986], [7.501, 1.98, 16.106], [3.246, 7.139, 5.549], [9.157, 5.873, 8.615], [7.16, 1.281, 12.891], [4.524, 7.178, 23.494], [4.427, 8.978, 19.832], [1.026, 9.993, 23.449], [6.133, 10.174, 19.471], [8.157, 6.195, 19.173], [1.026, 3.373, 21.959], [4.526, 8.624, 21.972], [0.871, 0.922, 19.555], [6.278, 4.788, 21.477], [1.023, 7.879, 18.048], [9.712, 3.652, 17.853], [6.072, 1.167, 18.048], [4.525, 3.372, 21.961], [8.011, 8.841, 19.885], [7.408, 6.964, 16.753], [6.278, 10.038, 21.487], [1.025, 4.738, 23.434], [8.024, 9.992, 23.448], [8.028, 4.739, 23.434], [2.776, 4.787, 21.478], [8.051, 3.618, 19.847], [0.458, 6.783, 16.361], [2.767, -0.046, 19.48], [8.023, 1.934, 23.49], [6.478, 8.937, 17.868], [8.023, 7.179, 23.492], [3.826, 0.475, 15.54], [6.275, 6.034, 23.064], [5.838, 3.764, 15.734], [4.524, 1.932, 23.492], [1.026, 8.626, 21.974], [0.948, 2.408, 18.056], [8.02, 2.316, 18.009], [2.776, 2.258, 21.677], [9.776, 7.512, 21.682], [8.026, 8.626, 21.973], [9.774, 10.038, 21.492], [6.463, 4.93, 19.362], [6.275, 7.511, 21.681], [2.775, 10.039, 21.49], [9.775, 6.033, 23.064], [9.774, 0.791, 23.073], [2.775, 6.034, 23.064], [1.007, 8.898, 19.833], [9.818, 4.904, 19.399], [1.026, 1.935, 23.489], [9.703, -0.238, 19.366], [6.275, 0.787, 23.071], [4.52, 2.781, 16.889], [5.396, 7.122, 16.924], [0.818, 6.26, 19.148], [2.107, 4.423, 17.236], [1.013, 3.685, 19.782], [9.763, 1.108, 17.647], [2.259, 9.546, 17.664], [9.775, 2.259, 21.678], [4.53, 9.99, 23.446], [4.53, 0.943, 19.905], [4.527, 4.738, 23.434], [4.719, 3.659, 19.656], [6.906, 3.677, 14.079], [2.866, 1.711, 18.322], [2.965, 9.245, 15.807], [9.776, 4.787, 21.476], [6.274, 2.259, 21.678], [8.024, 3.374, 21.96], [2.776, 7.513, 21.682], [1.433, 1.997, 16.104], [2.135, 5.829, 15.831], [2.775, 0.789, 23.072], [8.044, 0.863, 19.506], [1.026, 7.179, 23.493], [10.236, 7.762, 13.574], [4.858, 8.61, 15.73], [6.754, 4.009, 17.607], [9.875, 0.973, 15.339], [5.108, 6.238, 18.736], [1.368, 9.625, 12.518], [3.197, 2.092, 15.892], [6.297, 0.014, 15.985], [9.332, 2.431, 13.898], [9.584, 8.608, 17.868], [7.942, 7.834, 18.366], [2.368, 7.817, 14.397], [1.754, 2.294, 11.016], [4.946, 5.546, 15.825], [9.098, 7.806, 15.443], [4.592, 2.173, 18.586], [8.287, 9.809, 15.374], [2.202, 4.887, 14.132], [2.93, 5.214, 19.16], [2.962, 7.151, 17.185]]}, "run_times": ["melt and quench of 2 cells with the learned potential PET-MAD, 64 runs (164 atoms): 2,429 to 6,359 s each on 4 vCPUs (AMD EPYC, Intel Xeon).", "r²SCAN relaxation in VASP, 128 runs (164 atoms): 1,006 to 4,947 s each on 16 vCPUs (AMD EPYC, Intel Xeon).", "HSE06 single point in VASP, 4 runs (164 atoms): 1,212 to 1,855 s each on 16 vCPUs (AMD EPYC)."]}